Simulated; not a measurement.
{"formula": "Cs2Al2O(AsO4)2", "space_group": "P-1", "property": "Bader charges", "method": {"name": "r²SCAN, with Bader's analysis of the density", "program": "our DFT code", "known_error": "In our tests on over 100 crystals, our DFT code's and VASP's mean charges of an element differed by 0.01 e in the median, and by about 0.3 e at most, in perchlorates, where our DFT code's match a calculation with all the electrons."}, "notes": ["Sites are numbered by element in the order of the structure's list, and are given only where an element's atoms differ by 0.05 e or more.", "A Bader charge is not an oxidation state: in a salt it's usually smaller, and in an alloy it also counts how the atoms share the space.", "Our own script averages the atoms' charges, and gives any maximum of the density on a bond between two like atoms of a non-metal or metalloid to those atoms.", "The remaining notes are on the crystal's structure and ground state.", "The gap in r²SCAN is typically 20 to 30% too narrow, by our tests."], "values": {"mean_charges_e": {"Cs": 0.9, "Al": 2.58, "As": 2.85, "O": -1.41}, "charges_of_unlike_sites_e": {"O1": -1.69, "O2": -1.43, "O3": -1.41, "O4": -1.24, "O5": -1.42}, "mean_basin_volumes_Å3": {"Cs": 37.5, "Al": 3.5, "As": 7.7, "O": 18.6}}, "structure": {"cell": {"a": 5.028, "b": 7.25, "c": 8.212, "alpha": 95.26, "beta": 107.07, "gamma": 108.25}, "sites": [["Cs", "2i", 0.2141, 0.801, 0.6538], ["Al", "2i", 0.1659, 0.2329, 0.9751], ["As", "2i", 0.375, 0.6481, 0.2253], ["O", "1a", 0, 0, 0], ["O", "2i", 0.0431, 0.6805, 0.1926], ["O", "2i", 0.2887, 0.3984, 0.1777], ["O", "2i", 0.4017, 0.2492, 0.5745], ["O", "2i", 0.5075, 0.7516, 0.0736]], "relaxed_in": "r²SCAN", "starting_structure": "a calculated one from the Materials Cloud three-dimensional crystals database, as copied in the data set Massive Atomic Diversity"}, "ground_state": {"method": "r²SCAN", "program": "our DFT code", "energy_above_hull_meV_per_atom": 0, "magnetic_order": "none"}, "run_times": {"this_property": ["Our DFT code, r²SCAN single point with Bader charges (15 atoms, 168 k-points): 14 s on 16 vCPUs (AMD EPYC)."]}}